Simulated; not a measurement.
{"material": "3 layers of H-MoTe₂, stacked as AbA BcB CbC", "series": ["3 layers of H-MoTe₂: the stacking changes"], "method": "Plane-wave PAW DFT in VASP, with static nuclei and a dipole correction, for a free-standing stack. It's relaxed in r²SCAN+rVV10 at 380 eV and 12×12 k-points, and again in each of rev-vdW-DF2, optB86b-vdW and LDA, on that method's own lattice. The lattice is the lone layer's. HSE06-D3(BJ) gives single points on the r²SCAN+rVV10 structures, at 350 eV and 9×9 k-points. Levels are generalised Kohn–Sham ones, on the mesh and the lines of symmetry, or for HSE06 on its mesh and at the main method's edges and valleys. Spin–orbit coupling is left out unless it's named, and starts with spin were tried in r²SCAN+rVV10. Each layer's type of structure is assumed, and it may never have been made in that form. The stacking is chosen, and keeps its threefold symmetry. It needn't be the lowest. The FFT grids are set by hand, so that compared runs share them, and VASP warns wherever one is under its accurate size.", "definitions": "A stacking's letters are its planes' sites from the bottom, with capitals for the anions and a space between layers. Two layers are parallel if the sites run the same way from the first plane of each to its second. The binding energy is against the layers alone on the same lattice, per area of one interface, and a spacing is between the facing planes of atoms. The potential's step is the electrostatic potential in the vacuum above less that below, and so is positive where the dipole points up. An electron's vacuum level is that much higher below than above. The polarisation is the dipole per area, which is ε₀ times the step. The moved electrons are those that cross the middle of a gap as the layers are put together.", "known_errors": ["Against measurements, r²SCAN+rVV10's mean absolute error, as a share of their mean, is 16% for the steps of BN's and four dichalcogenides' parallel stacks of 2 to 6 layers (chiefly Wang et al., arXiv:2108.07659, and Cao et al., arXiv:2407.20303; 14 values, mostly too low; 18% in changes between like cases, with 13 of 16 the right way; mark met); 0.3% for hexagonal layers' lattice constants, against their bulk crystals' (11 values, mostly too high; 2.2% in changes between like cases, with 53 of 53 the right way; mark met); 1.6% for the distances between layers' middles, against their bulk crystals' (13 values, mostly too high; 3.4% in changes between like cases, with 67 of 67 the right way; mark met). The marks are our own, and were set beforehand.", "r²SCAN+rVV10's steps are 10% off measured ones in bilayers and 20% in thicker stacks, for BN and dichalcogenides. It puts MoS₂'s above those of WS₂, MoSe₂ and WSe₂, where the one study of all four puts it lowest.", "The LDA has no long-range dispersion. Its binding energies in an early sample of bilayers differ from r²SCAN+rVV10's by 34% (144 cases, mostly below, and 50% at worst).", "Band edges and gaps weren't checked against measurements. These methods' gaps, HSE06's included, are usually under a free layer's quasiparticle gap."], "layers": [{"layer": "H-MoTe₂", "structure": "trigonal prismatic (H)", "r²SCAN+rVV10": {"own_lattice_constant_A": 3.536, "strain_percent": 0.0, "size_of_its_own_step_V": 0.0}}], "each_layer_against_the_one_below": ["parallel", "antiparallel"], "lattice_constant_A": {"r²SCAN+rVV10": 3.536, "LDA": 3.465}, "spacings_from_the_bottom_A": {"r²SCAN+rVV10": [3.569, 3.527], "LDA": [3.336, 3.281]}, "potential's_step_mV": {"r²SCAN+rVV10": -52.4, "LDA": -69.9, "HSE06-D3(BJ)": -51.6}, "methods_agree_on_its_sign": "yes", "polarisation_pC_per_m": {"r²SCAN+rVV10": -0.464, "LDA": -0.619, "HSE06-D3(BJ)": -0.457}, "rise_of_the_mean_potential_at_the_atoms_from_each_layer_to_the_next_mV": {"r²SCAN+rVV10": [-43.2, -7.7], "LDA": [-51.1, -15.9], "HSE06": [-41.0, -9.2]}, "electrons_moved_up_across_each_gap_1e12_per_cm2": {"r²SCAN+rVV10": [1.44, 0.11]}, "gap_eV": {"r²SCAN+rVV10": 1.058, "LDA": 0.805, "HSE06": 1.386}, "valence_and_conduction_edges_against_the_vacuum_above_eV": {"r²SCAN+rVV10": [-5.021, -3.963], "LDA": [-5.002, -4.197], "HSE06": [-5.166, -3.78]}, "their_places": {"r²SCAN+rVV10": ["Γ, with 14%, 60% and 26% on the layers from the bottom", "0.60 of the way from Γ to K, with 29%, 45% and 26% on the layers from the bottom"], "HSE06": ["K, with 0%, 50% and 50% on the layers from the bottom", "0.60 of the way from Γ to K, with 28%, 46% and 26% on the layers from the bottom"]}, "r²SCAN+rVV10_structure": {"cell_A": [[3.0624, -1.7681, 0.0], [3.0624, 1.7681, 0.0], [0.0, 0.0, 32.0]], "fractional_positions": {"Te": "0.0000 0.0000 0.2203; 0.0000 0.0000 0.3327; 0.3333 0.3333 0.4442; 0.3333 0.3333 0.5567; 0.6667 0.6667 0.6669; 0.6667 0.6667 0.7793", "Mo": "0.3333 0.3333 0.2764; 0.6667 0.6667 0.5004; 0.3333 0.3333 0.7231"}}, "run_times": ["r²SCAN+rVV10 relaxation in VASP, 3 runs (3 atoms): 48 to 120 s each on 8 vCPUs (AMD EPYC, Intel Xeon).", "r²SCAN+rVV10 relaxation in VASP (9 atoms): 394 s on 16 vCPUs (AMD EPYC).", "r²SCAN+rVV10 single point and bands in VASP (9 atoms): 198 s on 16 vCPUs (AMD EPYC).", "rev-vdW-DF2 relaxation in VASP, 3 runs (3 to 9 atoms): 64 to 243 s each on 8 vCPUs (AMD EPYC).", "rev-vdW-DF2 single point and bands in VASP (9 atoms): 120 s on 16 vCPUs (AMD EPYC).", "rev-vdW-DF2 single point and bands with spin–orbit coupling in VASP (9 atoms): 637 s on 32 vCPUs (Intel Xeon).", "optB86b-vdW relaxation in VASP, 3 runs (3 to 9 atoms): 65 to 306 s each on 8 vCPUs (AMD EPYC).", "optB86b-vdW single point and bands in VASP (9 atoms): 112 s on 16 vCPUs (Intel Xeon).", "LDA relaxation in VASP, 3 runs (3 to 9 atoms): 40 to 281 s each on 8 vCPUs (AMD EPYC, Intel Xeon).", "LDA single point and bands in VASP (9 atoms): 91 s on 16 vCPUs (AMD EPYC).", "r²SCAN+rVV10 single points with spin in VASP (9 atoms): 534 s on 16 vCPUs (AMD EPYC).", "r²SCAN+rVV10 single points of the layers, together and alone, in VASP (9 atoms): 288 s on 16 vCPUs (AMD EPYC).", "HSE06-D3(BJ) single point in VASP (9 atoms): 2,688 s on 32 vCPUs (Intel Xeon)."]}